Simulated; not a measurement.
{"guest": "C", "face": "Mo(321)", "about": "C on the face and between the atoms under it. That bears on whether it gathers at the face of a growing film of Mo, or is buried in it. The face was cut from the crystal with a = 3.15 Å. It has narrow (110) terraces, between close-packed steps.", "coverage": "1 C atom in the cell, or 1.8 on each nm²", "method": "Plane-wave PAW DFT in VASP 6.6.1, with its usual datasets at 450 eV. rev-vdW-DF2 made the structures, from the proposals of the learned potential PET-MAD. RPBE, BEEF-vdW and r²SCAN+rVV10 are single points on those, with all lengths scaled to each one's own lattice. The face is an ideal one, in a small cell with no other defect, and energies are electronic unless they say otherwise. The slab is Mo39, 9.9 Å thick with its lowest 12 atoms held, in a cell of 0.56 nm² by 23.6 Å. Its k-mesh is 3×3 for structures and 4×5 shifted for energies, which are extrapolated from a Gaussian smearing of 0.2 eV, and have a dipole correction. The slab's runs have no spin, and each state was tested for a magnet from one start in rev-vdW-DF2. Against rev-vdW-DF2's, lengths are +0.9% in RPBE, +0.6% in BEEF-vdW, +0.0% in r²SCAN+rVV10. A depth is measured from the surface that a ball of radius 4 Å traces as it rolls over the film's nuclei. An atom is on the face where that is negative, shallow down to 2.15 Å, and deep from there to 4.3 Å.", "search": "PET-MAD relaxed 224 starts of the atom, on the face and under it, and found 23 minima that leave the other atoms on their sites. DFT relaxed the lowest few of each zone, and also started in up to three shallow holes where PET-MAD has no minimum. A zone's state is the lowest that ended there. Any structure in which whole planes of the film had slid was set aside, even if lower, since these values are for the unfaulted film. PET-MAD then tried 66 bands between near minima, and 48 pushes of the atom. A top is the highest saddle that DFT converged on the lowest route that was found between two states, and was followed down on both sides. A route may begin at any site on the face whose depth is less than −0.8 Å, since moves along the face are taken to be easier. A lower state or route may exist, and a hop this near the face needn't have the bulk's barrier. Last, as a test, each buried state with a film atom over 0.6 Å off its clean site was shaken at random, by about 0.08 Å an atom, and relaxed again. One such shake can miss an unstable state.", "known_errors": ["Our check against measurements, mostly quoted ones, had only lone atoms in pure metals, with no halogen and only two on a lattice site. It added the interstitials' zero-point energies. For the deepest H's energy against the enthalpy of solution in the bulk, in 14 cases (H), rev-vdW-DF2 was off by a mean 0.11 eV (24% of their mean size), and by 21% in the changes between them, which met our mark. The first figure is 42% in RPBE, 52% in BEEF-vdW and 23% in r²SCAN+rVV10. For the face's state against the deepest, beside the enthalpy of segregation, in 15 cases (C, S, Si and H), rev-vdW-DF2 was off by a mean 0.29 eV (23% of their mean size), and by 56% in the changes between them, which missed our mark. The first figure is 25% in RPBE, 25% in BEEF-vdW and 30% in r²SCAN+rVV10. Those on a lattice site were off by 0.70 eV (50%) and 0.75 eV (79%), against measurements that we had marked beforehand as weak.", "For the barriers against measured ones, most of which are of diffusion in the bulk and were set beside the inner hop's, in 15 cases (C, H, N and O), rev-vdW-DF2 was off by a mean 0.24 eV (18% of their mean size), and by 34% in the changes between them, which missed our mark. The first figure is 17% in RPBE, 19% in BEEF-vdW and 19% in r²SCAN+rVV10.", "In random samples, the differences between a case's states and tops moved by a mean 0.01 eV (1% of their mean size) and at most 0.10 eV, in 174 cases, with two more k-points each way in rev-vdW-DF2. Lone atoms' formation energies then moved by a mean 0.01 eV (1% of their mean size) and at most 0.14 eV, in 171 cases. The Bader charges' grid wasn't tested.", "Our DFT code, a second code with its own datasets, differed on the energies between states and tops by a mean 0.02 eV (1% of their mean size) and at most 0.14 eV, in 122 cases, and in r²SCAN+rVV10 by a mean 0.02 eV (1% of their mean size) and at most 0.15 eV, in 122 cases. It didn't repeat the formation energies.", "On lattice sites, a larger slab moved those differences in rev-vdW-DF2 by a mean 0.11 eV (13% of their mean size) and at most 0.53 eV, in 18 cases, and the formation energies by a mean 0.09 eV (5% of their mean size) and at most 0.59 eV, in 20 cases.", "Between the atoms, a larger slab moved those differences in rev-vdW-DF2 by a mean 0.08 eV (4% of their mean size) and at most 0.37 eV, in 9 cases, and the formation energies by a mean 0.05 eV (4% of their mean size) and at most 0.20 eV, in 9 cases.", "With three times the starts, on the same potential, 1 of 119 states and 1 of 15 tops were new or over 0.05 eV lower."], "states": {"on the face": {"formation_energy_eV": {"from": "CH4 less 2 H2, in the gas", "rev-vdW-DF2": 0.99, "RPBE": 1.34, "BEEF-vdW": 1.09, "r²SCAN+rVV10": 1.13, "range": "0.35 eV, 31% of their mean size", "signs": "agree"}, "in_rev-vdW-DF2": {"depth_Å": -0.99, "height_over_the_clean_face's_outermost_atoms_Å": 0.07, "nearest_neighbours_Å": {"Mo": [2.07, 2.09, 2.15, 2.16]}, "bader_charge_e": -1.13, "largest_move_of_a_film_atom_Å": 0.28, "strain_energy_of_the_film_without_its_guests_on_the_structures_mesh_eV": 0.43, "wavenumbers_cm-1": "344 482 488", "it_and_its_neighbours_Å": "C 0.00 0.00 0.07; Mo 0.30 -2.05 0.06; Mo 0.33 1.95 -0.63; Mo -1.49 -0.32 -1.45; Mo 1.40 -0.34 -1.54"}}, "shallow": {"formation_energy_eV": {"from": "CH4 less 2 H2, in the gas", "rev-vdW-DF2": 1.69, "RPBE": 2.12, "BEEF-vdW": 1.89, "r²SCAN+rVV10": 1.97, "range": "0.43 eV, 22% of their mean size", "signs": "agree"}, "energy_over_that_on_the_face_eV": {"rev-vdW-DF2": 0.7, "RPBE": 0.78, "BEEF-vdW": 0.8, "r²SCAN+rVV10": 0.84, "range": "0.14 eV, 18% of their mean size", "signs": "agree"}, "in_rev-vdW-DF2": {"depth_Å": 1.58, "height_over_the_clean_face's_outermost_atoms_Å": -2.56, "nearest_neighbours_Å": {"Mo": [1.98, 2.04, 2.14, 2.16, 2.16, 2.19]}, "bader_charge_e": -1.36, "largest_move_of_a_film_atom_Å": 0.63, "strain_energy_of_the_film_without_its_guests_on_the_structures_mesh_eV": 1.34, "wavenumbers_cm-1": "528 549 782", "it_and_its_neighbours_Å": "C 0.00 0.00 -2.56; Mo -1.00 0.25 -0.87; Mo 1.20 -0.33 -4.18; Mo -1.63 -0.28 -3.91; Mo 0.13 2.09 -3.09; Mo 1.84 0.18 -1.45; Mo 0.08 -2.16 -2.27"}}, "deep": {"formation_energy_eV": {"from": "CH4 less 2 H2, in the gas", "rev-vdW-DF2": 2.22, "RPBE": 2.59, "BEEF-vdW": 2.36, "r²SCAN+rVV10": 2.52, "range": "0.37 eV, 15% of their mean size", "signs": "agree"}, "energy_over_that_on_the_face_eV": {"rev-vdW-DF2": 1.23, "RPBE": 1.24, "BEEF-vdW": 1.27, "r²SCAN+rVV10": 1.38, "range": "0.15 eV, 12% of their mean size", "signs": "agree"}, "in_rev-vdW-DF2": {"depth_Å": 4.1, "height_over_the_clean_face's_outermost_atoms_Å": -5.2, "nearest_neighbours_Å": {"Mo": [1.96, 1.97, 2.17, 2.17, 2.18, 2.19]}, "bader_charge_e": -1.39, "largest_move_of_a_film_atom_Å": 0.53, "strain_energy_of_the_film_without_its_guests_on_the_structures_mesh_eV": 1.6, "wavenumbers_cm-1": "510 516 874", "it_and_its_neighbours_Å": "C 0.00 0.00 -5.20; Mo -1.10 0.32 -3.61; Mo 1.14 -0.33 -6.77; Mo 0.03 2.12 -5.65; Mo 0.01 -2.14 -4.80; Mo 1.78 0.25 -3.96; Mo -1.73 -0.26 -6.50"}}}, "barriers": {"rates": "By transition-state theory for one atom, at kT/h over the highest in free energy of the top and the two states, with no tunnelling or count of equivalent paths. Only that atom vibrates, harmonically and as in rev-vdW-DF2, with modes under 50 cm⁻¹ raised to that. At a top it has the two modes across its own motion.", "°C": [200, 300, 400], "from the face to the shallow state": {"route": "PET-MAD's route has 5 saddles, of which DFT tried the highest 3. DFT tried the tops of 3 routes.", "inward": {"barrier_eV": {"rev-vdW-DF2": 1.78, "RPBE": 1.74, "BEEF-vdW": 1.77, "r²SCAN+rVV10": 1.89, "range": "0.15 eV, 8% of their mean size"}, "rev-vdW-DF2_zero_point_change_to_the_top_eV": -0.01, "rev-vdW-DF2_prefactor_at_300_°C_per_s": "6.6e+12", "log10_rate_constant_per_s": {"rev-vdW-DF2": [-6.0, -2.7, -0.4], "RPBE": [-5.6, -2.4, -0.1], "BEEF-vdW": [-5.9, -2.6, -0.3], "r²SCAN+rVV10": [-7.2, -3.7, -1.2], "range": [1.6, 1.3, 1.1]}}, "outward": {"barrier_eV": {"rev-vdW-DF2": 1.08, "RPBE": 0.96, "BEEF-vdW": 0.97, "r²SCAN+rVV10": 1.06, "range": "0.12 eV, 12% of their mean size"}, "rev-vdW-DF2_zero_point_change_to_the_top_eV": -0.05, "rev-vdW-DF2_prefactor_at_300_°C_per_s": "1.1e+13", "log10_rate_constant_per_s": {"rev-vdW-DF2": [2.0, 4.0, 5.4], "RPBE": [3.2, 5.0, 6.2], "BEEF-vdW": [3.1, 4.9, 6.1], "r²SCAN+rVV10": [2.2, 4.1, 5.5], "range": [1.2, 1.0, 0.8]}}, "top_in_rev-vdW-DF2": {"depth_Å": 0.28, "height_over_the_clean_face's_outermost_atoms_Å": -1.08, "nearest_neighbours_Å": {"Mo": [1.93, 1.99, 2.08, 2.17, 2.31]}, "bader_charge_e": -1.23, "largest_move_of_a_film_atom_Å": 0.68, "strain_energy_of_the_film_without_its_guests_on_the_structures_mesh_eV": 1.97, "wavenumbers_cm-1": "391 695", "it_and_its_neighbours_Å": "C 0.00 0.00 -1.08; Mo -0.09 -1.26 0.38; Mo 1.13 1.60 -1.41; Mo -1.02 -1.25 -2.39; Mo -1.74 1.23 -1.47; Mo 1.71 -1.08 -2.21"}, "minima_on_its_two_sides_in_rev-vdW-DF2": {"outer": {"is": "shallow", "depth_Å": 0.06, "eV_against_the_top_on_the_structures_mesh": -0.91}, "inner": {"is": "shallow", "depth_Å": 1.05, "eV_against_the_top_on_the_structures_mesh": -0.56}}}, "from the shallow state to the deep state": {"route": "PET-MAD's route has 3 saddles, of which DFT tried the highest 3. DFT tried the tops of 2 routes.", "inward": {"barrier_eV": {"rev-vdW-DF2": 1.99, "RPBE": 1.9, "BEEF-vdW": 1.91, "r²SCAN+rVV10": 2.07, "range": "0.17 eV, 9% of their mean size"}, "rev-vdW-DF2_zero_point_change_to_the_top_eV": -0.03, "rev-vdW-DF2_prefactor_at_300_°C_per_s": "8.7e+12", "log10_rate_constant_per_s": {"rev-vdW-DF2": [-8.0, -4.3, -1.7], "RPBE": [-7.0, -3.5, -1.0], "BEEF-vdW": [-7.1, -3.5, -1.0], "r²SCAN+rVV10": [-8.8, -5.0, -2.3], "range": [1.8, 1.5, 1.3]}}, "outward": {"barrier_eV": {"rev-vdW-DF2": 1.47, "RPBE": 1.44, "BEEF-vdW": 1.44, "r²SCAN+rVV10": 1.53, "range": "0.09 eV, 6% of their mean size"}, "rev-vdW-DF2_zero_point_change_to_the_top_eV": -0.04, "rev-vdW-DF2_prefactor_at_300_°C_per_s": "8.6e+12", "log10_rate_constant_per_s": {"rev-vdW-DF2": [-2.4, 0.3, 2.2], "RPBE": [-2.0, 0.6, 2.5], "BEEF-vdW": [-2.0, 0.6, 2.5], "r²SCAN+rVV10": [-3.0, -0.2, 1.8], "range": [1.0, 0.8, 0.7]}}, "top_in_rev-vdW-DF2": {"depth_Å": 2.98, "height_over_the_clean_face's_outermost_atoms_Å": -3.72, "nearest_neighbours_Å": {"Mo": [1.98, 2.01, 2.01, 2.02]}, "bader_charge_e": -1.25, "largest_move_of_a_film_atom_Å": 0.43, "strain_energy_of_the_film_without_its_guests_on_the_structures_mesh_eV": 1.69, "wavenumbers_cm-1": "641 667", "it_and_its_neighbours_Å": "C 0.00 0.00 -3.72; Mo -0.65 -1.44 -4.91; Mo 1.47 1.36 -3.86; Mo -1.47 1.32 -4.08; Mo 0.64 -0.91 -2.04"}, "minima_on_its_two_sides_in_rev-vdW-DF2": {"outer": {"is": "deep", "depth_Å": 2.32, "eV_against_the_top_on_the_structures_mesh": -1.31}, "inner": {"is": "deep", "depth_Å": 3.57, "eV_against_the_top_on_the_structures_mesh": -1.32}}}}, "run_times": ["rev-vdW-DF2 single points on a crystal at several volumes in VASP (1 atoms): 353 s on 16 vCPUs (AMD EPYC).", "RPBE single points on a crystal at several volumes in VASP (1 atoms): 25 s on 16 vCPUs (AMD EPYC).", "BEEF-vdW single points on a crystal at several volumes in VASP (1 atoms): 420 s on 16 vCPUs (AMD EPYC).", "r²SCAN+rVV10 single points on a crystal at several volumes in VASP (1 atoms): 94 s on 16 vCPUs (AMD EPYC).", "a search with the learned potential PET-MAD, 6 runs (39 to 40 atoms): 24 to 1,204 s each on 16 vCPUs (AMD EPYC, Intel Xeon).", "rev-vdW-DF2 relaxation of a slab in VASP, with the learned potential PET-MAD choosing the steps, 16 runs (39 to 40 atoms): 586 to 1,441 s each on 16 vCPUs (AMD EPYC, Intel Xeon).", "rev-vdW-DF2 single point on a slab in VASP, with Bader's charges by critic2, 9 runs (39 to 40 atoms): 364 to 1,070 s each on 16 vCPUs (AMD EPYC, Intel Xeon).", "RPBE, BEEF-vdW and r²SCAN+rVV10 single points on a slab in VASP, 6 runs (39 to 40 atoms): 2,081 to 3,442 s each on 16 vCPUs (AMD EPYC).", "rev-vdW-DF2 test for spin in VASP (39 atoms): 1,044 s on 16 vCPUs (AMD EPYC).", "rev-vdW-DF2 test for spin, force constants of a guest, and single point without it in VASP, 5 runs (40 atoms): 2,228 to 3,350 s each on 16 vCPUs (AMD EPYC, Intel Xeon).", "rev-vdW-DF2 search for a saddle in VASP, with the learned potential PET-MAD choosing the steps, 9 runs (40 atoms): 774 to 2,378 s each on 16 vCPUs (AMD EPYC, Intel Xeon).", "rev-vdW-DF2 relaxations from a saddle's two sides in VASP, with the learned potential PET-MAD choosing the steps, 2 runs (40 atoms): 2,552 to 2,617 s each on 16 vCPUs (AMD EPYC).", "rev-vdW-DF2 relaxation of a molecule, and its single points in four functionals, in VASP, 2 runs (2 to 5 atoms): 132 to 153 s each on 16 vCPUs (AMD EPYC)."]}